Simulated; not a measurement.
{"subject": "a clean grain boundary", "material": "W (bcc)", "boundary": "Σ83 (992)[1-10] symmetric tilt boundary", "method": "Plane-wave PAW DFT in our DFT code, at 0 K, without vibrations or spin–orbit coupling. The cell is a periodic bicrystal of 98 atoms, with two equivalent boundaries about 12 Å apart. r²SCAN relaxed its atoms (to 0.01 eV/Å, from a shaken start in place of the program's test for saddles) and its third vector, with the other two held at r²SCAN's bulk lattice. The boundary's energy is the bicrystal's excess over the perfect crystal, on the same k-points in the plane. The work of separation is the energy to part one boundary into two faces in the same repeat, so it has no plastic work and no larger reconstruction. The faces are as the cut leaves them, and may keep part of the boundary. r²SCAN relaxed the faces on a coarser mesh, and their energy is on the bicrystal's. The values in PBEsol and RPBE are single points on r²SCAN's structures, scaled evenly to each method's own bulk volume. The bicrystal's mesh has 56 k-points, a Gaussian smearing of 0.15 eV is extrapolated to none, and the smooth cutoff's middle is 450 eV in r²SCAN, 450 eV in PBEsol and 450 eV in RPBE. The search for lower electronic states was on for these energies.", "search": "Potentials only proposed the structures. 1,073 trials, many with annealing, varied the grains' slide and the boundary's number of atoms, in repeats of up to 2 coincidence cells. Most ran on the learned potential NEP89, and the learned potential PET-MAD ranked the best. The first two searches, which were independent, ended on the same energy. r²SCAN relaxed 5 candidates, and this is the lowest that ended soundly, or the simplest within 0.003 J/m² plus 0.7% of it. The cut is the weakest that the potential found among 90 flat and wavy ones, with the two weakest compared in r²SCAN.", "lab_check": "This sort missed its lab check, of clean boundaries in metals. The median of three of our higher-energy boundaries stood for a polycrystal. The energies were measured hot, and ours are at 0 K. Works of separation are unchecked.", "our_tests": "These are of samples from all our crystals. Of 62 boundaries searched again, about three times as long and from other seeds, 4 fell by 3 to 5% in energy and no other by over 1%. In 30, grains 1.7 times as thick changed the energy by 1.3% on average (at most 6.5%), and the excess volume by 0.03 Å (10% of its mean). Relaxing 13 again, with no symmetry and the program's own tolerances and test for saddles, left 12 within 0.5%, while one grain of the other transformed. On six, VASP's r²SCAN was within 3% of our DFT code's in the work of separation, and in the energy within 4%, or 0.003 J/m² for a twin of 0.02.", "geometry": {"relation": "The upper grain is the lower one turned by 180° about the boundary's normal.", "disorientation_deg": 17.9, "lower_grain's_directions": {"x": "[1-10]", "y": "[11-9]"}, "r²SCAN_lattice_constants_A": [3.169, 3.169, 3.169], "in_series": ["symmetric tilt about [1-10], at 162.1° (the tilt angle, which is 0° on (001))"]}, "boundary_energy_J_m2": {"r²SCAN": 2.458, "PBEsol": 2.356, "RPBE": 2.198}, "work_of_separation_J_m2": {"r²SCAN": 5.07, "PBEsol": 5.25, "RPBE": 4.39}, "agreement": "The methods agree on the sign of the boundary's energy, and span 11% of r²SCAN's value. The methods agree on the sign of the work of separation, and span 17% of r²SCAN's value.", "r²SCAN_plain_faces": {"about": "r²SCAN relaxed the perfect crystal's slab, 14 Å thick or more and in its smallest repeat, at the flat cut on this plane that the potential found weakest. Where the grains' planes differ, it's the mean of their two slabs. The work to those faces is the work of that cleaving less the boundary's energy.", "work_of_cleaving_the_perfect_crystal_J_m2": 7.48, "work_of_separation_to_those_faces_J_m2": 5.03}, "r²SCAN_form": {"about": "A bond joins atoms within 3.83 Å. An atom is disturbed if its nearest shells, of twelve or more atoms, lie, as a root mean square, over a tenth of the shortest bond from their places in either grain. A hole's radius is the distance from its middle to the nearest nucleus. Counts are for one boundary.", "excess_volume_A3_per_A2": 0.28, "repeat_in_coincidence_cells": 1, "repeat's_area_A2": 64.7, "the_boundary's_plane_is": "a glide plane", "disturbed_atoms_per_nm2": 24.7, "net_bonds_missing_per_nm2": 6.2, "bonds_cut_in_separation_per_nm2": 58.7, "shortest_distances_A": {"bicrystal": {"W–W": 2.47}, "bulk": {"W–W": 2.74}}, "roomiest_hole's_radius_A": {"bicrystal": 2.13, "bulk": 1.77}}, "r²SCAN_sites": {"about": "The 12 most disturbed of the boundary's unlike sites, and then the bulk's.", "columns": ["element", "height_over_the_boundary_A", "in_each_repeat", "bonds", "shortest_bond_A", "mean_bond_A", "voronoi_volume_A3", "bader_charge_e"], "rows": [["W", 0.61, 2, 11, 2.47, 2.8, 15.8, -0.16], ["W", 2.48, 2, 12, 2.47, 2.84, 15.5, -0.16], ["W", 0.66, 2, 15, 2.7, 3.11, 18.4, 0.05], ["W", 0.6, 2, 13, 2.6, 2.89, 15.8, -0.1], ["W", 1.1, 2, 15, 2.68, 3.1, 18.2, 0.13], ["W", 0.58, 2, 14, 2.71, 2.99, 17.0, -0.04], ["W", 2.64, 2, 14, 2.63, 2.95, 16.2, 0.09], ["W", 1.93, 2, 14, 2.68, 3.05, 17.7, 0.03], ["W", 1.57, 2, 14, 2.48, 2.95, 15.9, 0.04], ["W", 2.8, 2, 14, 2.65, 2.91, 15.7, 0.02], ["W", 1.75, 2, 14, 2.6, 2.97, 16.4, 0.0], ["W", 2.87, 2, 14, 2.73, 2.94, 16.2, -0.01], ["W", "bulk", null, 14, 2.74, 2.93, 15.9, 0.0]]}, "r²SCAN_other_forms": [{"repeat_in_coincidence_cells": 1, "boundary_energy_J_m2": 2.482, "excess_volume_A3_per_A2": 0.26}, {"repeat_in_coincidence_cells": 2, "boundary_energy_J_m2": 2.569, "excess_volume_A3_per_A2": 0.28}], "r²SCAN_structure": {"about": "The relaxed bicrystal, in Cartesian Å. One boundary lies at z = 12.33, and the other at about 0.", "cell": [[4.482, 0.0, 0.0], [0.0, 14.435, 0.0], [0.0, 0.0, 24.66]], "atoms": ["W 3.36 2.25 0.58", "W 1.12 3.86 0.60", "W 3.36 5.45 0.61", "W 1.12 0.62 0.66", "W 3.36 13.33 1.10", "W 1.12 11.49 1.57", "W 3.36 9.96 1.75", "W 1.12 8.43 1.93", "W 3.36 7.07 2.48", "W 1.12 5.52 2.64", "W 3.36 3.92 2.80", "W 1.12 2.34 2.87", "W 3.36 0.76 3.02", "W 1.12 13.63 3.30", "W 3.36 12.04 3.62", "W 1.12 10.44 3.96", "W 3.36 8.92 4.29", "W 1.12 7.36 4.59", "W 3.36 5.80 4.85", "W 1.12 4.23 4.98", "W 3.36 2.65 5.12", "W 1.12 1.08 5.29", "W 3.36 13.95 5.52", "W 1.12 12.39 5.83", "W 3.36 10.83 6.16", "W 1.12 9.27 6.50", "W 3.36 7.70 6.81", "W 1.12 6.14 7.04", "W 3.36 4.56 7.21", "W 1.12 2.99 7.35", "W 3.36 1.42 7.48", "W 1.12 14.29 7.74", "W 3.36 12.73 8.04", "W 1.12 11.22 8.37", "W 3.36 9.61 8.71", "W 1.12 8.02 9.03", "W 3.36 6.45 9.31", "W 1.12 4.88 9.46", "W 3.36 3.30 9.53", "W 1.12 1.70 9.69", "W 3.36 0.15 9.85", "W 1.12 13.22 10.40", "W 3.36 11.69 10.58", "W 1.12 10.16 10.76", "W 3.36 8.33 11.23", "W 1.12 6.60 11.67", "W 3.36 1.77 11.72", "W 1.12 3.36 11.73", "W 3.36 4.96 11.75", "W 1.12 12.18 12.91", "W 3.36 10.58 12.93", "W 1.12 8.99 12.94", "W 3.36 13.82 12.99", "W 1.12 1.11 13.43", "W 3.36 2.94 13.90", "W 1.12 4.48 14.08", "W 3.36 6.00 14.26", "W 1.12 7.37 14.81", "W 3.36 8.92 14.97", "W 1.12 10.52 15.13", "W 3.36 12.09 15.20", "W 1.12 13.67 15.35", "W 3.36 0.81 15.63", "W 1.12 2.40 15.95", "W 3.36 4.00 16.29", "W 1.12 5.51 16.62", "W 3.36 7.07 16.92", "W 1.12 8.64 17.18", "W 3.36 10.21 17.31", "W 1.12 11.78 17.45", "W 3.36 13.35 17.62", "W 1.12 0.48 17.85", "W 3.36 2.05 18.16", "W 1.12 3.61 18.49", "W 3.36 5.17 18.83", "W 1.12 6.73 19.14", "W 3.36 8.30 19.37", "W 1.12 9.87 19.54", "W 3.36 11.45 19.68", "W 1.12 13.01 19.81", "W 3.36 0.15 20.07", "W 1.12 1.71 20.37", "W 3.36 3.22 20.70", "W 1.12 4.82 21.04", "W 3.36 6.41 21.36", "W 1.12 7.98 21.64", "W 3.36 9.56 21.79", "W 1.12 11.14 21.86", "W 3.36 12.74 22.02", "W 1.12 14.28 22.18", "W 3.36 1.22 22.73", "W 1.12 2.74 22.91", "W 3.36 4.28 23.09", "W 1.12 6.11 23.56", "W 3.36 7.83 24.00", "W 1.12 12.67 24.05", "W 3.36 11.08 24.06", "W 1.12 9.47 24.08"]}, "run_times": ["search for the boundary's low forms, on the learned potential NEP89 (in LAMMPS) and the learned potential PET-MAD, 2 runs: 411 to 480 s each on 16 vCPUs (AMD EPYC).", "r²SCAN relaxation of the bulk, in our DFT code (1 atoms): 18 s on 16 vCPUs (AMD EPYC).", "r²SCAN relaxation of one form of the boundary, with single points of it and of the perfect crystal, in our DFT code, 3 runs (98 to 102 atoms): 389 to 593 s each on 16 vCPUs (Intel Xeon 6975P-C).", "r²SCAN relaxation of one form of the boundary, with single points of it and of the perfect crystal, in our DFT code, 2 runs (202 atoms): 978 to 1,559 s each on 32 vCPUs (AMD EPYC 9755, Intel Xeon).", "r²SCAN single points of the bicrystal and the perfect crystal, in our DFT code, 2 runs (50 to 98 atoms): 1,510 to 1,811 s each on 16 vCPUs (AMD EPYC, Intel Xeon).", "search for the weakest cut, on the learned potential PET-MAD (98 atoms): 59 s on 16 vCPUs (AMD EPYC).", "r²SCAN relaxation and single point of the cleaved cell, in our DFT code, 2 runs (98 atoms): 867 to 1,918 s each on 32 vCPUs (Intel Xeon).", "PBEsol relaxation of the bulk, in our DFT code (1 atoms): 13 s on 16 vCPUs (AMD EPYC).", "PBEsol single points of the bicrystal and the perfect crystal, in our DFT code (50 atoms): 1,000 s on 16 vCPUs (Intel Xeon).", "PBEsol single point of the cleaved cell, in our DFT code (98 atoms): 665 s on 32 vCPUs (Intel Xeon).", "RPBE relaxation of the bulk, in our DFT code (1 atoms): 14 s on 16 vCPUs (AMD EPYC).", "RPBE single points of the bicrystal and the perfect crystal, in our DFT code (50 atoms): 1,008 s on 16 vCPUs (Intel Xeon).", "RPBE single point of the cleaved cell, in our DFT code (98 atoms): 522 s on 32 vCPUs (Intel Xeon).", "r²SCAN single points of the bicrystal and the perfect crystal, in our DFT code (202 atoms): 9,290 s on 32 vCPUs (Intel Xeon).", "search for the perfect crystal's weakest flat cut, on the learned potential PET-MAD (57 atoms): 21 s on 8 vCPUs (AMD EPYC).", "r²SCAN relaxation and single point of the cleaved cell, in our DFT code (57 atoms): 960 s on 16 vCPUs (Intel Xeon)."]}